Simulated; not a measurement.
{"formula": "TiGeTe3", "space_group": "Pnma", "property": "relaxed structure and formation energy", "method": {"name": "r²SCAN+rVV10", "program": "dft", "known_error": "On crystals of molecules or chains in our tests, it missed measured formation enthalpies by 0.07 eV per atom and volumes by 3% on average. Its competing phases and elements may have used any of our builds. Put on one zero, their energies agreed within 0.13 meV per atom in nine of ten, but about one magnetic run in fifty ended in another state."}, "notes": ["A learned potential took the relaxation's first steps, and DFT finished it. No distortion of lower symmetry was looked for, except any that an order of spins or orbitals brings, so the crystal may be unstable against one.", "The values with spin–orbit coupling rest on a further run, with no atom moved. All the others leave it out.", "The hull is built from a list of measured and predicted phases of these elements, in the same method. Most of those were relaxed by a learned potential and then loosely by DFT, which in a few left the potential's cell as it was.", "In our tests the cohesive energies of 22 transition metals missed by 0.4 eV per atom on average, and a compound carries its elements' errors in proportion.", "A label such as Te1 counts that element's sites, in the structure's order.", "The formation energy is relative to ω-Ti (lower in r²SCAN+rVV10 than its usual form), diamond Ge and trigonal Te.", "Our list of phases has no other structure of this formula, so none was compared.", "Its band edges weren't searched for again with spin–orbit coupling, so its gap with that may be too wide. Its two gaps alone don't show whether spin–orbit coupling has inverted the bands."], "caution": "Some of these results are doubtful; see the notes after them.", "values": {"formation_energy_eV_per_atom": -0.481, "energy_above_hull_meV_per_atom": 45, "cohesive_energy_eV_per_atom": 3.78, "band_gap_eV": 0.0, "states_at_fermi_level_per_eV_per_atom": 0.08, "unenhanced_sommerfeld_coefficient_mJ_per_K2_per_mol_of_atoms": 0.19, "density_g_per_cm3": 5.73, "volume_Å3_per_atom": 29.16, "magnetic_order": "none", "formation_energy_with_spin_orbit_eV_per_atom": -0.477, "band_gap_with_spin_orbit_eV": 0.09, "dimensions_of_bonding": 1, "is_polar": false, "nearest_neighbours_Å": {"Ge–Te": 2.72, "Ti–Te": 2.73}, "neighbours": {"Ti": "6 Te at 2.73 to 2.80 Å [TiTe₆ octahedron, angles 84 to 93°]", "Ge": "3 Te (2 at 2.72 and 1 at 2.74 Å) [GeTe₃ trigonal pyramid]", "Te1": "3 Ti (1 at 2.73 and 2 at 2.78 Å)", "Te2": "1 Ge at 2.74 Å and 2 Ti at 2.80 Å", "Te3": "2 Ge at 2.72 Å and 1 Ti at 2.79 Å"}, "shortest_distances_of_other_pairs_Å": {"Ti–Ge": 3.75, "Ti–Ti": 3.82, "Ge–Ge": 3.91}, "lowest_mixture_of_other_formulas": [{"formula": "TiTe2", "space_group": "P-3m1", "share_of_atoms": 0.6, "formation_energy_eV_per_atom": -0.83, "structure_is_from": "the Materials Project"}, {"formula": "GeTe", "space_group": "R-3m", "share_of_atoms": 0.4, "formation_energy_eV_per_atom": -0.069, "structure_is_from": "Alexandria"}], "energy_above_that_mixture_meV_per_atom": 45}, "structure": {"cell": {"a": 10.02, "b": 3.909, "c": 14.886}, "sites": [["Ti", "4c", 0.1517, 0.25, 0.0414], ["Ge", "4c", 0.0667, 0.25, 0.6421], ["Te", "4c", 0.0112, 0.25, 0.8841], ["Te", "4c", 0.1762, 0.25, 0.4733], ["Te", "4c", 0.2735, 0.25, 0.2099]], "relaxed_in": "r²SCAN+rVV10", "before_relaxation": {"source": "a calculated one from the Alexandria database", "space_group": "Pnma", "cell": {"a": 10.278, "b": 3.926, "c": 15.238}, "sites": [["Ti", "4c", 0.1492, 0.25, 0.0359], ["Ge", "4c", 0.0641, 0.25, 0.6184], ["Te", "4c", 0.0035, 0.25, 0.884], ["Te", "4c", 0.1889, 0.25, 0.459], ["Te", "4c", 0.2871, 0.25, 0.1944]]}}, "notes_on_the_results": {"notes": ["The states at the Fermi level are averaged over about 0.1 eV. Its bands overlap so little that this average may be what gives it most of them, so they and the Sommerfeld coefficient are only rough.", "Through its 6 Te, Ti shares edges with 4 Ti and 2 Ge. Through its 3 Te, Ge shares edges with 2 Ti, and corners with 2 Ge (Ge–Te–Ge 92°).", "The strongest bonds, judged by their lengths, form chains, and the shortest contact between those is Ge–Te at 3.56 Å.", "No moments survive from a start with parallel spins. The first, coarse run had moments, which died in the relaxation.", "Any gap is under 0.05 eV, as the valence and conduction bands touch or nearly do. They are at most 0.04 eV apart.", "Its bands, in r²SCAN+rVV10, touch or overlap only slightly, and that functional can close a real gap."]}, "run_times": {"relaxation_and_ground_state": ["The learned potential PET-MAD, first guess at the structure, which DFT may not use (20 atoms): 11 s on 4 vCPUs (Intel Xeon).", "r²SCAN+rVV10 single point, 3 runs (20 atoms): from 15 s (20 k-points, light settings) to 46 s (16 k-points, spin-polarised) on 4 vCPUs (Intel Xeon), summing to 90 s.", "r²SCAN+rVV10 single point (20 atoms, 96 k-points): 19 s on 16 vCPUs (Intel Xeon).", "r²SCAN+rVV10 relaxation, 3 runs (20 atoms): from 24 s (72 k-points, 2 steps) to 2.6 min (60 k-points, spin-polarised, 11 steps) on 16 vCPUs (Intel Xeon), summing to 4.7 min.", "r²SCAN+rVV10 single point with band energies, 5 runs (20 atoms, 48 k-points): from 20 s (bands at 30 k-points) to 58 s (bands at 79 k-points) on 16 vCPUs (Intel Xeon), summing to 2.8 min.", "r²SCAN+rVV10 single point with density of states (20 atoms, 32 k-points, 256-point k-mesh for the density of states): 53 s on 16 vCPUs (Intel Xeon).", "r²SCAN+rVV10+SOC single point with density of states (20 atoms, 32 k-points, 256-point k-mesh for the density of states): 25 min on 16 vCPUs (Intel Xeon).", "r²SCAN+rVV10+SOC single point with band energies (20 atoms, 32 k-points, bands at 14 k-points): 42 s on 16 vCPUs (Intel Xeon).", "Together these used 9.4 vCPU-hours."]}}